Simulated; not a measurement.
{"material": "ZrCuSn", "space_group": "Pnma (62)", "method": "Plane-wave PAW DFT in our DFT code, on a perfect, fully ordered crystal, which may really be disordered, or stable only at another pressure or temperature. The main method, r²SCAN, relaxed it at 0 K within its space group, and searched its primitive cell for a lower electronic or magnetic state. Its Fermi surface is in r²SCAN, PBEsol, LAK (the meta-GGA of Lebeda, Aschebrock and Kümmel), HSE06 and r²SCAN with spin–orbit coupling, all from that structure and any moments, with no further search. Spin–orbit coupling is left out unless it's named. The interpolated bands were cut into sheets at a row of energies, for a thermal mean at 295 K, and Chambers's formula was summed over the electrons' semiclassical orbits on them, without magnetic breakdown. Except in any section on phonons, the scattering isn't calculated. Every state is assumed to have either the same mean free path λ or the same relaxation time, whose size then cancels from the weak-field Hall coefficient. In r²SCAN with spin–orbit coupling the sheets are the program's coarser ones, since the run with the usual ones failed. The Hall tensors for assumed scattering in r²SCAN with spin–orbit coupling, at 295 K, and any bands' parts of them, come instead from further runs, in which our own code summed the weak-field limit of Chambers's formula over the sheets' triangles, with no orbits. Those sheets were cut at the usual accuracy, though in r²SCAN with spin–orbit coupling without the program's optional refinement.", "definitions": "The Hall tensor R is that of E = (R B) × J, and is negative for electrons. Its mean is a third of its trace. The Hall density is 1/|eR|, from that mean, and counts the carriers only for a single round pocket. ρλ is the resistivity times an equal path, and its mean is that of the mean conductivity. The Hall mobility is the size of the mean R over the mean resistivity, so in an anisotropic metal it mixes directions. It's left out where the anisotropy is extreme, or puts it above the mobility for every choice of axes. The ballistic conductance is per area of the named plane. x lies along a, y in the plane of a and b, and z at right angles to both.", "tests": "Our tests, as shares of a Hall tensor's largest component (or of 0.5e-10 m³/C, if that is more), for assumed scattering: in the main method, finer meshes and sheets moved about 4,000 metals' tensors at 0 K by a median 0.3%, about one in 100 by over 10%, and the worst by 56%. Our own sum over the triangles stands in for the orbits where the usual sheets failed, where ρλ differs over tenfold between directions, or where the tensors at 0 and 295 K lie very far apart. In PBEsol, VASP with BoltzTraP2 repeated 131 cells of up to 8 atoms within a median 2.5% for equal paths and 5% for equal times, though a tenth were over about 20% off, and the worst 73%. The finer settings moved the mean transverse magnetoresistance at 100 T nm by a median 0.3% of itself and up to 20%, where it's over 0.001%. HSE06's k-mesh is twice as coarse as the others', and neither it nor the phonons' meshes were tested.", "lab_check": "Our Hall coefficients missed their lab check, which was fixed beforehand for equal paths. In 15 nonmagnetic compounds at room temperature, two of them silicides and none an aluminide, the main method's differed from the measured ones by a median 59%, with one sign wrong, and 5 of 14 elements' signs were wrong too. For equal times the compounds' differed by 57%, with no sign wrong. With the phonons' own scattering they differed by 39%, with no sign wrong, in the 14 that gave a value. Most of the measurements are of films or were read off figures, and three doubtful ones were left out. Other studies of three of our worst misses, which we looked for only afterwards, differ from those used by up to tenfold and lie nearer to ours, so these figures may overstate our errors up to twofold.", "series": ["Crystals in Pnma with 4 Cu, 4 Zr and 4 X in the primitive cell: Hall coefficients"], "doubts": ["Some of these results are doubtful; see the notes after them."], "with_the_phonons'_scattering": "Its phonons weren't calculated, so its stability is unchecked too.", "Hall_coefficient_at_295_K_for_assumed_scattering_1e-10_m3_C": {"r²SCAN": {"equal_mean_free_paths": {"field along a": 15.1, "field along b": 4.12, "field along c": -2.56, "mean": 5.57}, "equal_relaxation_times": {"field along a": 16.6, "field along b": 3.48, "field along c": -1.04, "mean": 6.34}}, "PBEsol": {"equal_mean_free_paths": {"field along a": 14.3, "field along b": 3.99, "field along c": -2.82, "mean": 5.14}, "equal_relaxation_times": {"field along a": 15.7, "field along b": 3.34, "field along c": -1.28, "mean": 5.93}}, "LAK": {"equal_mean_free_paths": {"field along a": 15.2, "field along b": 4.31, "field along c": -2.39, "mean": 5.7}, "equal_relaxation_times": {"field along a": 16.6, "field along b": 3.63, "field along c": -0.89, "mean": 6.45}}, "HSE06": {"equal_mean_free_paths": {"field along a": 16.1, "field along b": 4.83, "field along c": -2.44, "mean": 6.16}, "equal_relaxation_times": {"field along a": 17.9, "field along b": 4.21, "field along c": -0.559, "mean": 7.2}}, "r²SCAN with spin–orbit coupling": {"equal_mean_free_paths": {"field along a": 15.2, "field along b": 4.28, "field along c": -2.84, "mean": 5.54}, "equal_relaxation_times": {"field along a": 16.7, "field along b": 3.49, "field along c": -1.32, "mean": 6.27}}}, "its_mean_for_equal_paths": {"sign": "All 5 methods with a value have it positive, though they share that assumption.", "range_across_methods_1e-10_m3_C": 1.02, "as_percent_of_their_mean_size": 18.0}, "from_that_mean": {"r²SCAN": {"sign": "as of holes", "Hall_density_1e22_per_cm3": 1.12, "Hall_density_per_atom": 0.209, "Hall_mobility_for_each_nm_of_path_cm2_V_s": 2.58}, "PBEsol": {"sign": "as of holes", "Hall_density_1e22_per_cm3": 1.21, "Hall_density_per_atom": 0.226, "Hall_mobility_for_each_nm_of_path_cm2_V_s": 2.41}, "LAK": {"sign": "as of holes", "Hall_density_1e22_per_cm3": 1.1, "Hall_density_per_atom": 0.204, "Hall_mobility_for_each_nm_of_path_cm2_V_s": 2.63}, "HSE06": {"sign": "as of holes", "Hall_density_1e22_per_cm3": 1.01, "Hall_density_per_atom": 0.189, "Hall_mobility_for_each_nm_of_path_cm2_V_s": 2.77}, "r²SCAN with spin–orbit coupling": {"sign": "as of holes", "Hall_density_1e22_per_cm3": 1.13, "Hall_density_per_atom": 0.21, "Hall_mobility_for_each_nm_of_path_cm2_V_s": 2.55}}, "by_band_in_r²SCAN_for_equal_paths": {"about": "The bands near the Fermi level, upwards in energy, but for those with next to no part. Two that a screw axis sticks together on a face of the zone count as one.", "bands": [{"percent_of_the_conductivity": 0.2, "part_of_the_mean_Hall_coefficient_1e-10_m3_C": 0.224}, {"percent_of_the_conductivity": 55.6, "part_of_the_mean_Hall_coefficient_1e-10_m3_C": 8.12}, {"percent_of_the_conductivity": 44.2, "part_of_the_mean_Hall_coefficient_1e-10_m3_C": -2.78}]}, "magnetoresistance": {"about": "The rise of the resistivity in a field, in % and to no finer than 0.001, for equal paths. It depends only on the field times the path. A mean is over fields and currents along x, y and z. These values have no lab check.", "transverse_mean": {"r²SCAN": {"100 T nm": 1.3, "1000 T nm": 40.0}, "PBEsol": {"100 T nm": 1.5, "1000 T nm": 40.0}, "LAK": {"100 T nm": 1.3, "1000 T nm": 40.0}, "HSE06": {"100 T nm": 1.3, "1000 T nm": 41.0}, "r²SCAN with spin–orbit coupling": {"100 T nm": 2.0, "1000 T nm": 44.0}}, "longitudinal_mean": {"r²SCAN": {"100 T nm": 0.75, "1000 T nm": 22.0}, "PBEsol": {"100 T nm": 0.83, "1000 T nm": 22.0}, "LAK": {"100 T nm": 0.72, "1000 T nm": 21.0}, "HSE06": {"100 T nm": 0.73, "1000 T nm": 22.0}, "r²SCAN with spin–orbit coupling": {"100 T nm": 0.69, "1000 T nm": 17.0}}, "in_r²SCAN_at_100_T_nm": {"field along x": {"current along x": 0.56, "current along y": 1.4, "current along z": 1.5}, "field along y": {"current along x": 0.5, "current along y": 0.72, "current along z": 1.5}, "field along z": {"current along x": 1.3, "current along y": 1.9, "current along z": 0.95}}}, "Fermi_surface": {"r²SCAN": {"rho_lambda_1e-16_ohm_m2": {"along a": 14.4, "along b": 27.8, "along c": 29.3, "mean": 21.5}, "mean_speed_1e5_m_s": 4.5, "ballistic_conductance_1e15_S_m2": {"(001)": 0.271, "(100)": 0.428, "(010)": 0.296, "(110)": 0.348, "(101)": 0.399, "(011)": 0.293, "(111)": 0.342}}, "PBEsol": {"rho_lambda_1e-16_ohm_m2": {"along a": 14.1, "along b": 28.9, "along c": 28.6, "mean": 21.4}, "mean_speed_1e5_m_s": 4.07, "ballistic_conductance_1e15_S_m2": {"(001)": 0.276, "(100)": 0.436, "(010)": 0.29, "(110)": 0.347, "(101)": 0.407, "(011)": 0.29, "(111)": 0.342}}, "LAK": {"rho_lambda_1e-16_ohm_m2": {"along a": 14.6, "along b": 27.6, "along c": 29.6, "mean": 21.6}, "mean_speed_1e5_m_s": 4.68, "ballistic_conductance_1e15_S_m2": {"(001)": 0.268, "(100)": 0.424, "(010)": 0.296, "(110)": 0.347, "(101)": 0.396, "(011)": 0.293, "(111)": 0.341}}, "HSE06": {"rho_lambda_1e-16_ohm_m2": {"along a": 15.0, "along b": 28.4, "along c": 30.4, "mean": 22.3}, "mean_speed_1e5_m_s": 5.34, "ballistic_conductance_1e15_S_m2": {"(001)": 0.262, "(100)": 0.413, "(010)": 0.288, "(110)": 0.336, "(101)": 0.384, "(011)": 0.286, "(111)": 0.331}}, "r²SCAN with spin–orbit coupling": {"rho_lambda_1e-16_ohm_m2": {"along a": 14.7, "along b": 27.7, "along c": 29.4, "mean": 21.7}, "mean_speed_1e5_m_s": 4.45, "ballistic_conductance_1e15_S_m2": {"(001)": 0.268, "(100)": 0.42, "(010)": 0.294, "(110)": 0.345, "(101)": 0.393, "(011)": 0.292, "(111)": 0.339}}}, "at_0_K": {"Hall_coefficient_1e-10_m3_C": {"r²SCAN": {"equal_mean_free_paths": {"field along a": 15.4, "field along b": 4.07, "field along c": -2.48, "mean": 5.66}, "equal_relaxation_times": {"field along a": 16.5, "field along b": 3.48, "field along c": -0.903, "mean": 6.36}}}, "largest_change_of_a_component_with_finer_meshes_and_sheets_in_r²SCAN": {"equal_mean_free_paths": {"1e-10_m3_C": 0.019, "percent_of_the_largest_component": 0.1}, "equal_relaxation_times": {"1e-10_m3_C": 0.021, "percent_of_the_largest_component": 0.1}}}, "copper_calculated_likewise": {"Hall_coefficient_at_295_K_1e-10_m3_C": {"with_the_phonons'_scattering": {"r²SCAN": -0.399, "PBEsol": -0.389, "RPBE": -0.477}, "equal_mean_free_paths": {"r²SCAN": -0.357, "PBEsol": -0.358, "LAK": -0.35, "HSE06": -0.375}, "equal_relaxation_times": {"r²SCAN": -0.452, "PBEsol": -0.453, "LAK": -0.444, "HSE06": -0.472}}, "transverse_magnetoresistance_at_100_T_nm_percent": {"r²SCAN": 0.027, "PBEsol": 0.027, "LAK": 0.027, "HSE06": 0.028}}, "structure_in_r²SCAN": {"conventional_cell": {"lengths_A": [6.6973, 4.3288, 7.7127], "angles_deg": [90.0, 90.0, 90.0]}, "primitive_vectors_A": [[6.6973, 0.0, 0.0], [0.0, 4.3288, 0.0], [0.0, 0.0, 7.7127]], "fractional_sites": [["Zr", 0.0006, 0.25, 0.2124], ["Zr", 0.4994, 0.75, 0.7124], ["Zr", 0.9994, 0.75, 0.7876], ["Zr", 0.5006, 0.25, 0.2876], ["Cu", 0.3063, 0.25, 0.9127], ["Cu", 0.1937, 0.75, 0.4127], ["Cu", 0.6937, 0.75, 0.0873], ["Cu", 0.8063, 0.25, 0.5873], ["Sn", 0.2187, 0.25, 0.5871], ["Sn", 0.2813, 0.75, 0.0871], ["Sn", 0.7813, 0.75, 0.4129], ["Sn", 0.7187, 0.25, 0.9129]]}, "notes_on_the_results": {"doubts": ["In HSE06 the program warned of a possible lower state, with a gap or unpaired spins, though true metals can get that warning too. None was searched for.", "In r²SCAN its ρλ differs 2-fold between directions, so a polycrystal's Hall coefficient can lie far from this mean."]}, "run_times": ["r²SCAN relaxation of the crystal, with a search for lower electronic states, in our DFT code (12 atoms): 149 s on 32 vCPUs (AMD EPYC).", "r²SCAN Fermi sheets at 295 K, with their orbits in a magnetic field, in our DFT code (12 atoms): 227 s on 16 vCPUs (AMD EPYC).", "r²SCAN Fermi sheets at 0 K, with their orbits in a magnetic field, in our DFT code, 2 runs (12 atoms): 68 to 113 s each on 16 vCPUs (Intel Xeon).", "PBEsol Fermi sheets at 295 K, with their orbits in a magnetic field, in our DFT code (12 atoms): 582 s on 16 vCPUs (Intel Xeon).", "LAK Fermi sheets at 295 K, with their orbits in a magnetic field, in our DFT code (12 atoms): 226 s on 16 vCPUs (Intel Xeon).", "HSE06 Fermi sheets at 295 K, with their orbits in a magnetic field, in our DFT code (12 atoms): 319 s on 16 vCPUs (Intel Xeon).", "r²SCAN with spin–orbit coupling Fermi sheets at 295 K, with their orbits in a magnetic field, in our DFT code, in which at least one calculation stopped for want of memory: 245 s on 16 vCPUs (AMD EPYC).", "r²SCAN with spin–orbit coupling Fermi sheets at 295 K, with their orbits in a magnetic field, in our DFT code (12 atoms): 107 s on 16 vCPUs (Intel Xeon).", "r²SCAN with spin–orbit coupling Fermi sheets at 295 K, for the sum over their triangles, in our DFT code (12 atoms): 133 s on 16 vCPUs (AMD EPYC)."]}